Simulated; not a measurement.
{"formula": "LiMnF4", "space_group": "P2_1/c", "property": "magnetic ground state among collinear orders", "method": {"name": "r²SCAN+U (U = 1.7 eV on Mn)", "program": "dft", "known_error": "On oxides and halides with a U in our tests, it told rightly whether a magnet has a net moment or is an antiferromagnet in 158 of 184, missed measured ordered moments by 0.3 μB on average, and gave an order to 10 of 11 that really have none. Its competing phases and elements may have used one too. Put on one zero, their energies agreed within 0.13 meV per atom in nine of ten, but about one magnetic run in fifty ended in another state."}, "notes": ["The moments are spins alone, and a site's is that within a sphere whose radius is about 0.4 of its atom's shortest bond.", "A label such as F2 counts that element's sites, in the structure's order.", "In our tests on five chlorides and bromides, the gap in r²SCAN with a U was up to 1.5 eV too narrow. We have tested no fluoride, whose gap may be several eV too narrow."], "caution": "Some of these results are doubtful; see the notes after them.", "structure": {"cell": {"a": 5.401, "b": 4.626, "c": 5.716, "beta": 113.51}, "sites": [["Li", "2a", 0, 0, 0], ["Mn", "2d", 0.5, 0, 0.5], ["F", "4e", 0.1735, 0.1852, 0.3575], ["F", "4e", 0.3483, 0.7163, 0.6377]], "relaxed_in": "r²SCAN+U (U = 1.7 eV on Mn)", "starting_structure": "a calculated one from the Open Quantum Materials Database"}, "values": {"magnetic_order": "ferromagnetic", "kind_of_order_is_decided_in_this_method": false, "net_moment_μB_per_formula_unit": 4.0, "magnetisation_T": 0.71, "site_moments_μB": {"Mn": 3.28, "F2": 0.04}, "list_of_orders": [{"order": "parallel spins", "energy_meV_per_magnetic_atom": 0}, {"order": "spins opposed in none of the Mn–Mn pairs at 3.68 Å, none at 4.63 Å and all at 5.40 Å", "energy_meV_per_magnetic_atom": 0.2}, {"order": "spins opposed in half of the Mn–Mn pairs at 3.68 Å, none at 4.63 Å and all at 5.40 Å", "energy_meV_per_magnetic_atom": 0.9}, {"order": "spins opposed in half of the Mn–Mn pairs at 3.68 Å, all at 4.63 Å and none at 5.40 Å", "energy_meV_per_magnetic_atom": 1.1}, {"order": "spins opposed in all of the Mn–Mn pairs at 3.68 Å, none at 4.63 Å and all at 5.40 Å", "energy_meV_per_magnetic_atom": 2.0}]}, "ground_state": {"method": "r²SCAN+U", "program": "dft", "energy_above_hull_meV_per_atom": 0}, "notes_on_the_results": {"notes": ["By their coarse meshes of k-points, the list's energies can be several meV off.", "The magnetic order is undecided, since the lowest states are too close to rank with confidence. One of them has opposed spins and no net moment, and the values are for another.", "This is the lowest state found from ten collinear starts. The list's distances and energies, per Mn, are from rougher runs with fewer k-points, on the structure relaxed from parallel spins. With the full k-points, and relaxed only where that promised a gain, the best other state lies 0.2 meV per Mn higher. The gap depends on the order: in r²SCAN+U and on the same k-points, another state, with opposed spins and no net moment, has a gap that is 0.14 eV wider. In the rougher runs, an opposed order at +2.0 meV per Mn has a gap in r²SCAN+U that is 0.63 eV wider than parallel spins'. The list leaves out further states, from +1.1 up.", "The electrons with a U may settle in several states, and this is the lowest that a search found in this cell."]}}